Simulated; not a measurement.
{"material": "amorphous SiO₂/largely crystalline HfO₂ with an oxide layer of 50% Ge and 50% Lu, at 10.9×10¹⁴ cations/cm²", "family": "thinner and thicker dipole layers between amorphous silica and largely crystalline hafnia", "design": {"dopant": "Ge", "codopant": "Lu", "share": 50, "cations": 12}, "added_cations_1e14_per_cm2": {"Ge": 5.44, "Lu": 5.44}, "method": "Learned potentials made this structure. NEP89 quenched the two films, and PET-MAD relaxed them, and then, with every mass set to 25 u, melted the middle of the stack at 5000 K, held it at 3200 K for 4.5 ps, cooled it to 1400 K in 9 ps and then to 100 K, and relaxed it. r²SCAN at 500 eV (PAW, Γ point, dipole correction) then relaxed it for up to 12 steps, towards 0.12 eV/Å. Atoms tagged 0 stayed where the potentials put them, and those tagged 2 moved as one body. The undoped stacks' and crystalline oxides' values were calculated beforehand in the DFT code, with the same PAW files. A threshold shift is the vacuum step of a blank, which is the same stack with a layer of HfO₂, less this stack's. The blank's layer has as many cations as this one. What HSE06 adds to the blank is taken from a blank with eight. No cell was tested for whether bonds still join the silica to the hafnia.", "check_against_measurements": "At this dose the method failed its check. With La, Al and Y, mean shifts from the blank were 0.37 V off, where predicting no shift gives 0.29, though the three came out in the measured order. From the stack with no layer, which wasn't the check's zero, they were 0.20 V off. The measured values were interpolated or scaled from other doses, and the other elements and quantities are unchecked at this one. No measured shift was compared for Ge. No measured shift was compared for Lu.", "limits": "There is no silicon channel, gate metal or fixed charge, and the layer was put at the interface by hand. The potentials have no explicit long-range electrostatics. PET-MAD's energies favour large dipoles more than r²SCAN's do, so it probably exaggerates differences between layers. The slab's free faces can set its gap. The melt's height is fixed by an assumed volume for each oxide, which the added thickness mostly repeats.", "note": "This is one small glass. Its step scatters from glass to glass by 0.6 to 1.2 V, depending on the layer, so only the mean of many is a prediction. A state's shares are as the DFT code divides it among the atoms, and another division would give other shares.", "zero_of_the_shifts": "The blank only adds HfO₂ to HfO₂, which should shift nothing, yet its vacuum step lies 0.41 ± 0.05 V from that of the stack with no layer, for an unknown cause. So the zero of these shifts is unsure by about that much, and those from the blank were mostly more negative than the measured ones. This layer's mean shift is negative from the blank and positive from the stack with no layer, so the calculation doesn't show which way it moves a threshold.", "threshold_shift_of_all_cells_V": {"mean": -0.181, "standard_error": 0.082, "cells": 127, "mean_from_the_stack_with_no_layer": 0.219}, "r2SCAN": {"vacuum_step_hafnia_less_silica_eV": -2.733, "slab_gap_eV": 3.017, "highest_filled_state_shares": {"O": 0.83, "Si": 0.02, "Hf": 0.0, "Ge": 0.0, "Lu": 0.15}, "lowest_empty_state_shares": {"O": 0.4, "Si": 0.0, "Hf": 0.6, "Ge": 0.0, "Lu": 0.0}, "threshold_shift_V": 1.447, "largest_force_left_eV_per_angstrom": 0.085, "dopants": {"Ge": {"effective_coordination_number": 4.02, "oxygen_bond_angstrom": 1.767, "share_of_its_oxygens_on_Si": 0.25, "share_of_its_oxygens_on_Hf": 0.4}, "Lu": {"effective_coordination_number": 4.62, "oxygen_bond_angstrom": 2.149, "share_of_its_oxygens_on_Si": 0.39, "share_of_its_oxygens_on_Hf": 0.54}}, "Si_O_Si_bridges": 39, "oxygens_on_one_Si": 18, "O_O_bonds": 0}, "structure_from_the_learned_potentials": {"cell_angstrom": [10.5, 10.5, 31.0], "elements": "O O Si Si Si Si O Si O O O Si O O O O O O O O Si Si Si Si O O O O O O O Si O O O O O O Si O Si O O O Si Si Si Si O O Si Si Si O O O Si O O O O O O Si Si Si O O O O O O Hf O O O Hf O Hf O O Hf Hf O Hf O O O O Hf O Hf Hf O O O O O O O O O O O O O O O O Hf O O Hf Hf O Hf O O O O Hf Hf Hf O Hf Hf Hf Hf O O O O O O Hf O O O O Hf Hf O O Hf O O O Ge O Ge Lu Lu Ge O O O Ge O Ge O Lu O O O Lu O O O Lu O O O Lu O O Ge O", "tags": "010000111110011101010010010000100010011011011011111011111011000100110000112111222221222122211122112221212111111212222112121212211211222112112121111111111111111111111111111111111", "positions_angstrom": [[1.488, 1.186, 7.219], [3.815, 1.409, 10.326], [5.208, 3.607, 6.563], [2.001, 6.512, 8.784], [0.108, 1.765, 7.913], [2.524, 10.424, 6.993], [0.626, 3.604, 11.447], [7.753, 9.477, 12.974], [0.466, 10.298, 14.666], [0.598, 1.157, 12.268], [7.631, 1.149, 10.155], [10.142, 4.735, 8.213], [2.964, 9.984, 8.512], [7.325, 9.324, 11.36], [4.433, 9.352, 10.33], [3.797, 7.611, 12.022], [0.076, 7.246, 5.419], [7.159, 6.109, 13.721], [6.92, 10.474, 6.431], [5.429, 6.865, 15.563], [5.449, 0.636, 6.765], [6.545, 5.991, 6.704], [3.995, 5.987, 11.809], [3.738, 6.014, 6.428], [5.057, 3.62, 8.179], [6.68, 3.712, 10.014], [7.717, 6.801, 5.948], [5.443, 2.107, 6.086], [2.614, 6.814, 5.595], [1.752, 9.341, 6.061], [2.369, 7.373, 10.051], [5.653, 4.68, 9.242], [9.348, 0.839, 7.404], [1.266, 7.563, 7.787], [4.631, 5.504, 13.235], [9.539, 5.99, 7.392], [3.376, 6.123, 8.013], [0.769, 6.818, 14.705], [9.612, 4.196, 11.151], [9.103, 8.836, 6.534], [4.639, 7.822, 16.585], [0.46, 1.524, 9.496], [10.342, 3.314, 7.433], [6.485, 9.582, 13.95], [7.174, 2.504, 10.957], [9.23, 7.217, 6.348], [4.258, 1.743, 11.856], [0.476, 7.703, 18.122], [4.782, 5.438, 10.451], [9.314, 4.341, 9.542], [1.885, 3.982, 12.355], [4.172, 0.146, 9.39], [3.109, 8.557, 10.873], [8.496, 3.103, 11.689], [9.557, 5.593, 11.879], [1.947, 9.673, 11.129], [5.829, 5.719, 14.431], [7.96, 9.428, 8.628], [3.271, 2.995, 12.327], [8.466, 0.468, 13.03], [6.523, 4.466, 6.137], [3.907, 4.44, 6.0], [3.986, 0.092, 6.245], [8.108, 10.07, 10.155], [1.427, 7.761, 6.171], [8.323, 10.082, 7.202], [5.504, 8.758, 17.612], [5.844, 2.187, 11.897], [5.176, 6.732, 6.237], [1.083, 5.178, 8.824], [6.45, 5.825, 8.355], [5.37, 0.556, 8.384], [7.488, 1.625, 21.466], [1.669, 4.071, 13.966], [7.536, 4.16, 23.759], [9.456, 8.009, 21.369], [5.722, 9.649, 19.365], [0.507, 2.692, 19.648], [7.537, 7.941, 25.138], [0.542, 6.694, 23.556], [4.037, 4.166, 23.768], [5.787, 5.277, 24.042], [4.035, 7.944, 25.143], [2.244, 8.066, 21.808], [5.787, 0.033, 24.05], [0.537, 4.165, 23.768], [9.286, 1.395, 25.53], [5.91, 2.95, 21.595], [2.286, 1.4, 25.538], [4.036, 2.696, 25.162], [5.787, 1.397, 25.528], [0.602, 6.79, 21.42], [7.664, 6.817, 21.41], [0.032, 3.22, 16.965], [2.287, 9.092, 25.574], [2.287, 3.845, 25.581], [5.778, 5.873, 21.826], [9.345, 0.975, 18.202], [9.283, 3.84, 25.58], [0.54, 9.419, 23.758], [4.029, 1.447, 23.575], [5.982, 0.944, 18.014], [2.285, 6.65, 25.521], [0.537, 10.393, 20.125], [7.535, 1.442, 23.573], [9.259, 2.713, 21.58], [4.089, 2.882, 19.927], [2.185, 2.694, 21.625], [9.286, 5.548, 21.9], [5.744, 4.302, 20.028], [5.221, 4.213, 17.993], [4.025, 6.695, 23.557], [9.119, 9.494, 20.038], [0.539, 7.942, 25.142], [5.789, 9.088, 25.57], [2.287, 0.038, 24.055], [7.537, 9.415, 23.751], [0.598, 5.283, 20.073], [1.279, 7.763, 19.595], [4.035, 9.419, 23.758], [2.398, 9.418, 20.302], [0.537, 2.695, 25.162], [4.091, 1.575, 21.452], [9.288, 6.645, 25.51], [0.462, 1.497, 21.451], [9.287, 5.276, 24.042], [2.286, 5.282, 24.046], [3.918, 6.821, 21.479], [5.759, 0.346, 21.834], [5.79, 3.842, 25.58], [5.712, 4.275, 15.108], [2.398, 0.232, 21.886], [5.785, 6.648, 25.508], [0.538, 1.447, 23.575], [7.537, 2.693, 25.158], [2.316, 5.5, 21.919], [9.185, 0.231, 21.889], [9.286, 9.086, 25.568], [7.123, 8.434, 20.326], [0.953, 5.198, 15.744], [9.288, 0.032, 24.051], [3.727, 8.838, 15.644], [7.535, 6.689, 23.554], [2.272, 4.133, 20.215], [9.757, 2.338, 14.423], [3.939, 0.297, 19.702], [3.045, 4.892, 15.917], [10.051, 0.81, 13.635], [9.7, 9.836, 10.462], [0.426, 1.849, 18.048], [3.907, 3.476, 14.548], [1.556, 8.722, 15.256], [0.604, 0.291, 10.774], [9.438, 4.831, 15.312], [3.759, 6.861, 17.6], [7.482, 5.46, 19.935], [7.608, 1.654, 18.17], [7.491, 2.883, 19.49], [9.148, 3.168, 15.782], [7.537, 0.333, 19.78], [3.937, 1.963, 17.862], [4.299, 8.384, 20.273], [4.016, 0.634, 12.966], [8.89, 8.442, 13.388], [9.146, 6.446, 13.658], [1.943, 1.141, 17.796], [1.208, 8.803, 17.237], [9.489, 8.232, 18.55], [9.275, 4.22, 20.116], [2.547, 4.014, 18.198], [4.179, 1.758, 15.749], [0.564, 6.24, 17.427], [4.835, 10.464, 14.704], [7.752, 2.568, 16.63], [2.506, 5.35, 11.761], [3.778, 5.112, 17.52], [3.97, 5.437, 20.015]]}, "structure_after_r2SCAN": {"cell_angstrom": [10.5, 10.5, 31.0], "elements": "O O Si Si Si Si O Si O O O Si O O O O O O O O Si Si Si Si O O O O O O O Si O O O O O O Si O Si O O O Si Si Si Si O O Si Si Si O O O Si O O O O O O Si Si Si O O O O O O Hf O O O Hf O Hf O O Hf Hf O Hf O O O O Hf O Hf Hf O O O O O O O O O O O O O O O O Hf O O Hf Hf O Hf O O O O Hf Hf Hf O Hf Hf Hf Hf O O O O O O Hf O O O O Hf Hf O O Hf O O O Ge O Ge Lu Lu Ge O O O Ge O Ge O Lu O O O Lu O O O Lu O O O Lu O O Ge O", "tags": "010000111110011101010010010000100010011011011011111011111011000100110000112111222221222122211122112221212111111212222112121212211211222112112121111111111111111111111111111111111", "positions_angstrom": [[1.488, 1.186, 7.219], [3.81, 1.405, 10.317], [5.208, 3.607, 6.563], [2.001, 6.512, 8.784], [0.108, 1.765, 7.913], [2.524, 10.424, 6.993], [0.66, 3.538, 11.385], [7.809, 9.417, 12.939], [0.408, 10.38, 14.802], [0.629, 1.085, 12.294], [7.642, 1.126, 10.15], [10.142, 4.735, 8.213], [2.964, 9.984, 8.512], [7.355, 9.278, 11.344], [4.44, 9.353, 10.334], [3.789, 7.603, 12.029], [0.076, 7.246, 5.419], [7.195, 6.066, 13.652], [6.92, 10.474, 6.431], [5.464, 6.7, 15.52], [5.449, 0.636, 6.765], [6.545, 5.991, 6.704], [3.995, 5.981, 11.784], [3.738, 6.014, 6.428], [5.057, 3.62, 8.179], [6.684, 3.708, 10.012], [7.717, 6.801, 5.948], [5.443, 2.107, 6.086], [2.614, 6.814, 5.595], [1.752, 9.341, 6.061], [2.381, 7.369, 10.051], [5.653, 4.68, 9.242], [9.348, 0.839, 7.404], [1.266, 7.563, 7.787], [4.643, 5.471, 13.19], [9.539, 5.99, 7.392], [3.376, 6.123, 8.013], [0.825, 6.772, 14.667], [9.645, 4.154, 11.132], [9.103, 8.836, 6.534], [4.648, 7.66, 16.505], [0.453, 1.513, 9.501], [10.342, 3.314, 7.433], [6.54, 9.435, 13.926], [7.196, 2.492, 10.932], [9.23, 7.217, 6.348], [4.293, 1.735, 11.824], [0.592, 7.506, 18.022], [4.779, 5.442, 10.435], [9.313, 4.345, 9.542], [1.907, 3.95, 12.29], [4.172, 0.146, 9.39], [3.118, 8.551, 10.868], [8.521, 3.077, 11.665], [9.644, 5.535, 11.899], [1.955, 9.657, 11.143], [5.87, 5.612, 14.336], [7.96, 9.428, 8.628], [3.3, 2.985, 12.262], [8.457, 0.431, 13.033], [6.523, 4.466, 6.137], [3.907, 4.44, 6.0], [3.986, 0.092, 6.245], [8.126, 10.05, 10.146], [1.427, 7.761, 6.171], [8.323, 10.082, 7.202], [5.539, 8.574, 17.533], [5.87, 2.166, 11.877], [5.176, 6.732, 6.237], [1.083, 5.178, 8.824], [6.45, 5.825, 8.355], [5.37, 0.556, 8.384], [7.574, 1.384, 21.352], [1.688, 4.001, 13.902], [7.624, 3.914, 23.648], [9.541, 7.75, 21.238], [5.804, 9.436, 19.281], [0.587, 2.446, 19.534], [7.625, 7.694, 25.027], [0.629, 6.448, 23.446], [4.124, 3.919, 23.658], [5.875, 5.03, 23.931], [4.123, 7.697, 25.033], [2.328, 7.82, 21.713], [5.875, -0.214, 23.94], [0.624, 3.918, 23.657], [9.374, 1.149, 25.42], [6.003, 2.703, 21.502], [2.373, 1.153, 25.427], [4.124, 2.449, 25.051], [5.875, 1.151, 25.417], [0.69, 6.551, 21.307], [7.754, 6.578, 21.291], [0.082, 3.04, 16.884], [2.375, 8.846, 25.464], [2.374, 3.598, 25.47], [5.862, 5.62, 21.716], [9.408, 0.753, 18.094], [9.371, 3.594, 25.469], [0.627, 9.172, 23.647], [4.117, 1.2, 23.464], [6.066, 0.725, 17.926], [2.373, 6.403, 25.411], [0.622, 10.153, 20.032], [7.623, 1.196, 23.462], [9.343, 2.462, 21.472], [4.188, 2.671, 19.856], [2.264, 2.441, 21.512], [9.371, 5.298, 21.798], [5.829, 4.087, 19.927], [5.315, 4.053, 17.913], [4.112, 6.448, 23.447], [9.197, 9.254, 19.921], [0.626, 7.696, 25.032], [5.876, 8.842, 25.459], [2.374, -0.208, 23.945], [7.624, 9.168, 23.641], [0.686, 5.044, 19.969], [1.36, 7.536, 19.512], [4.123, 9.173, 23.648], [2.485, 9.178, 20.202], [0.624, 2.449, 25.052], [4.175, 1.334, 21.344], [9.376, 6.399, 25.399], [0.545, 1.254, 21.328], [9.374, 5.029, 23.931], [2.374, 5.036, 23.936], [4.003, 6.59, 21.368], [5.843, 0.09, 21.732], [5.878, 3.595, 25.47], [5.788, 4.135, 14.951], [2.49, -0.019, 21.79], [5.873, 6.402, 25.398], [0.626, 1.201, 23.465], [7.624, 2.447, 25.048], [2.408, 5.249, 21.816], [9.27, -0.023, 21.789], [9.373, 8.839, 25.457], [7.215, 8.187, 20.212], [1.034, 5.106, 15.622], [9.376, -0.214, 23.94], [3.753, 8.702, 15.577], [7.623, 6.442, 23.444], [2.355, 3.894, 20.106], [9.716, 2.391, 14.282], [4.007, 0.082, 19.598], [3.12, 4.744, 15.841], [10.039, 0.798, 13.634], [9.714, 9.812, 10.466], [0.481, 1.636, 17.906], [3.962, 3.324, 14.459], [1.549, 8.72, 15.16], [0.61, 0.275, 10.764], [9.481, 4.799, 15.35], [3.789, 6.69, 17.532], [7.578, 5.233, 19.828], [7.686, 1.448, 18.054], [7.561, 2.645, 19.406], [9.177, 3.113, 15.724], [7.62, 0.093, 19.69], [3.986, 1.758, 17.785], [4.395, 8.172, 20.209], [4.059, 0.657, 12.975], [8.997, 8.43, 13.349], [9.196, 6.416, 13.656], [2.006, 0.931, 17.686], [1.341, 8.624, 17.175], [9.594, 8.031, 18.424], [9.362, 3.975, 20.001], [2.667, 3.773, 18.106], [4.266, 1.646, 15.711], [0.703, 6.041, 17.37], [4.899, 10.347, 14.661], [7.81, 2.452, 16.584], [2.506, 5.341, 11.741], [3.857, 4.935, 17.436], [4.04, 5.225, 19.906]]}, "run_times": ["melt and quench of 2 cells with the learned potential PET-MAD, 64 runs (177 atoms): 4,263 to 6,006 s each on 4 vCPUs (AMD EPYC).", "r²SCAN relaxation, 127 runs (177 atoms): 154 to 1,325 s each on 16 vCPUs (AMD EPYC, Intel Xeon).", "HSE06 single point, 4 runs (177 atoms): 616 to 988 s each on 16 vCPUs (AMD EPYC, Intel Xeon).", "r²SCAN relaxation (177 atoms): 655 s on 16 vCPUs (Intel Xeon)."]}